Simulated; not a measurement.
{"formula": "Ir6Ga5Al", "space_group": "Immm", "property": "electric field gradients and quadrupole couplings", "method": {"name": "r²SCAN", "program": "dft", "known_error": "In our tests on 74 crystals, 83 quadrupole couplings of various elements lay typically 10% from the measured ones, and within 25% four times in five, though small ones can be far off."}, "notes": ["Spin–orbit coupling is left out, which can move the gradients at and beside Ir. In our tests it moved some heavy elements' by next to nothing, and Bi's in Bi₂Se₃ by over half."], "caution": "Some of these results are doubtful; see the notes after them.", "structure": {"cell": {"a": 4.268, "b": 6.048, "c": 12.815}, "sites": [["Ir", "4g", 0, 0.2508, 0], ["Ir", "8l", 0, 0.2495, 0.3337], ["Ga", "2b", 0, 0.5, 0.5], ["Ga", "4i", 0, 0, 0.1669], ["Ga", "4j", 0.5, 0, 0.3348], ["Al", "2c", 0.5, 0.5, 0]], "relaxed_in": "r²SCAN", "starting_structure": "a calculated one from the Alexandria database"}, "values": {"sites": null}, "ground_state": {"method": "r²SCAN", "program": "dft", "energy_above_hull_meV_per_atom": 15, "magnetic_order": "none"}, "notes_on_the_results": {"notes": ["The gradients are for atoms at rest. Vzz is the tensor's principal value of largest size, in 10²¹ V/m², and η its asymmetry. C_Q is the size of eQVzz/h, for ¹⁹¹Ir, which has spin 3/2 and Q = +816 mb (Stone, IAEA, INDC(NDS)-0833, 2021). A site's number counts its element's sites in the structure's order. None is given as a value, since a gradient at Ir didn't settle.", "At Ir1, Vzz = −0.82 along a and η = 0.36, so ¹⁹¹Ir has C_Q = 16.2 MHz and its NQR line at 8.26 MHz.", "The gradient at Ir2 didn't settle, since its Vzz of about −0.62 changes by 0.17 on a coarser mesh of k-points.", "By Löwdin's projections, Ir1's d orbitals hold 8.16 electrons, and dxy + dx²−y² − (dxz + dyz)/2 − dz² is −0.01, with z along the axis of Vzz. These counts move charge from anions to cations, so they compare only between sites with like neighbours, and to about 0.03 electron. A positive imbalance makes Vzz more positive, but uneven p orbitals, which aren't counted, often outweigh it.", "Vzz at other sites: Ga1 −0.65 (with η = 0.95, so of unsure sign), Ga2 +0.07, Ga3 −0.39, Al +0.01 (with η = 0.94, so of unsure sign).", "At another element's site that isn't called unsure, a coarser mesh of k-points may change the gradient by up to a quarter, or by 0.04 × 10²¹ V/m² where it is small."]}, "run_times": {"this_property": ["r²SCAN single point with electric field gradients (12 atoms, 1,125 k-points, 800 eV cutoff): 69 s on 16 vCPUs (AMD EPYC).", "r²SCAN single point with electric field gradients (12 atoms, 540 k-points, 800 eV cutoff): 2.1 min on 4 vCPUs (AMD EPYC).", "r²SCAN single point (12 atoms, 540 k-points): 47 s on 4 vCPUs (AMD EPYC).", "Together these used 30 vCPU-minutes."]}}